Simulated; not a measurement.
{"material": "amorphous Sb₄₉Si₁₁Te₄₀", "family": "selector and phase-change alloys", "design": {"base": "Sb", "second": "Si", "second_percent": 11, "third": "Te", "third_percent": 40, "fourth": null, "fourth_percent": 0}, "nominal_atomic_percent": {"Sb": 49.0, "Si": 11.0, "Te": 40.0}, "method": "One cell of this glass, which learned potentials quenched from the melt and DFT then relaxed. One cell's values scatter about the glass's. The melts were cooled under a load, which was chosen to bring six trial glasses near their measured densities. So fast a quench leaves more disorder than a real glass has, and the composition may really crystallise or unmix. The cells were relaxed in r²SCAN+rVV10 at one k-point, without spin, first by VASP and then more tightly by our DFT code, which moved this cell's atoms by up to 1.38 Å. The density, the neighbours, the spectrum and HSE06's levels are our DFT code's, of the cells as it left them. The moduli, the formation energy and any dielectric constant are VASP's, of the cells as VASP had left them. A cell counts as relaxed if no force is over 0.15 eV/Å. A learned potential proposes how the ions follow a strain or a field, and directions in which it slides are pinned. That can leave one cell's modulus a fifth too high. The moduli are Voigt's averages, an upper bound. Neighbours are counted within 0.4 Å of the sum of their covalent radii but not across four-membered rings, and their means are over the atoms. The mean bond length averages each kind of bond's median. The formation energy is from the elements' crystals and molecules, whose runs had their own cutoff and k-meshes, with no correction. The electrons' responses are plain r²SCAN's. The spectrum is our DFT code's, of independent electrons on a 2×2×2 mesh, with the empty bands raised by HSE06's shift. Tauc's line is fitted where α is 100,000 to 400,000 per cm. The index is at 1550 nm, from that spectrum alone. The index leaves out the defects' absorption, below the Tauc gap or under 0.25 eV in r²SCAN. A nearly gapless cell's index can be a fifth from the others'. In plain r²SCAN this cell's gap is 0.56 eV at Γ, but 0.45 eV on the spectrum's mesh, so a gap at Γ overstates its band gap.", "check_against_measurements": {"summary": "Against measurements on chalcogenide films and glasses, this method's mean error, and its root-mean-square error in a change, were: density 3% low and 4% (32 cases, and 1 with no value); Young's modulus 14% low and 20% (32 cases); index 7% high and 11% (18 cases); dielectric constant κ 4% high and 24% (8 cases, and 2 with no value); Tauc gap 22% low and 29% (27 cases). Over amorphous materials of all sorts, they were 1% high and 2% for 50 bond lengths, and 1% high and 13% for 53 coordination numbers. Between like materials the Tauc gap did no better than predicting no change. There were too few cases to judge dielectric constant κ. No formation energy or thermal conductivity was compared. The check didn't have our DFT code's relaxation, spectra and levels, so the errors with those are untested.", "properties": {"density": {"bar": "met", "least_change_taken_as_resolved": "10%"}, "Young's modulus": {"bar": "missed, with an error in a change of 20%, against a bar of 13% and 44% for predicting no change", "least_change_taken_as_resolved": "22%"}, "refractive index": {"bar": "missed, with an error in a change of 11%, against a bar of 3.5% and 22% for predicting no change", "least_change_taken_as_resolved": "13%"}, "mean bond length": {"bar": "missed, with an error in a change of 2.7% among films, against a bar of 2% and 22% for predicting no change", "least_change_taken_as_resolved": "4%"}, "mean coordination number": {"bar": "missed, with an error in a change of 13% (15% among films), against a bar of 10% and 69% for predicting no change", "least_change_taken_as_resolved": "17%"}}, "failed": {"Tauc gap, between like materials": "an error in a change of 29%, against a bar of 9% and 24% for predicting no change"}}, "atoms_in_the_cell": {"Sb": 48, "Si": 11, "Te": 39}, "density_g_per_cm3": 5.565, "youngs_modulus_gpa": null, "mean_coordination": 2.878, "mean_bond_length_angstrom": 2.793, "formation_energy_ev_per_atom": 0.057, "refractive_index": 4.768, "tauc_gap_ev": 0.623, "bulk_modulus_gpa": null, "shear_modulus_gpa": null, "hse06_gap_between_levels_at_gamma_ev": 0.79, "failures": [], "structure_from_the_learned_potential": {"cubic_cell_side_angstrom": 14.738, "positions_angstrom": {"Sb": [[4.396, 2.408, 12.366], [1.379, 8.017, 9.003], [3.435, 14.241, 12.467], [10.044, 8.245, 6.718], [11.266, 5.188, 6.161], [3.344, 6.919, 4.44], [1.101, 5.442, 3.292], [4.495, 10.249, 10.353], [6.107, 13.183, 9.726], [14.155, 14.576, 3.061], [13.862, 6.364, 6.744], [7.242, 12.388, 2.176], [9.272, 6.505, 13.579], [3.078, 3.009, 1.707], [8.174, 14.002, 6.684], [6.373, 0.325, 3.02], [7.261, 2.634, 12.38], [11.317, 6.007, 3.348], [11.25, 12.187, 9.065], [7.501, 6.348, 1.116], [13.012, 14.003, 10.544], [11.005, 10.438, 12.732], [3.573, 7.492, 10.853], [6.961, 3.677, 6.985], [12.818, 2.687, 12.381], [7.756, 9.626, 10.242], [9.297, 12.16, 11.116], [5.129, 6.492, 8.623], [3.152, 4.546, 13.904], [2.721, 10.415, 8.008], [13.104, 4.119, 9.742], [14.107, 7.655, 4.149], [8.754, 4.6, 3.168], [8.147, 9.101, 1.839], [1.655, 9.201, 5.141], [0.488, 3.984, 5.79], [12.026, 12.214, 5.731], [12.075, 9.085, 10.315], [5.213, 6.603, 13.908], [10.735, 2.334, 1.413], [4.871, 0.957, 0.666], [3.104, 5.329, 6.866], [3.847, 2.454, 9.546], [1.812, 13.938, 1.484], [3.43, 14.295, 9.543], [13.088, 3.72, 2.372], [13.665, 11.749, 3.392], [9.36, 12.011, 4.806]], "Si": [[0.494, 11.267, 11.179], [13.164, 6.651, 13.479], [2.701, 13.073, 3.796], [10.89, 13.546, 1.444], [4.659, 3.599, 5.664], [9.689, 1.213, 9.678], [2.625, 10.761, 3.257], [1.378, 2.581, 10.261], [4.506, 14.312, 4.65], [4.427, 9.765, 2.186], [14.627, 9.061, 10.912]], "Te": [[12.618, 9.58, 6.645], [10.376, 0.237, 11.901], [5.548, 12.743, 6.306], [5.129, 8.975, 7.317], [5.248, 11.339, 0.402], [6.997, 5.388, 11.769], [10.21, 8.845, 3.748], [11.0, 0.058, 7.837], [8.859, 7.263, 9.28], [8.774, 13.602, 0.105], [1.051, 5.024, 10.674], [3.229, 1.509, 5.759], [7.564, 5.975, 5.384], [8.531, 10.617, 7.205], [6.222, 13.595, 12.511], [0.866, 13.416, 5.474], [0.346, 12.426, 8.999], [6.213, 9.266, 3.88], [10.0, 3.628, 9.446], [11.611, 7.606, 0.446], [12.578, 0.341, 0.313], [14.182, 4.449, 14.205], [7.067, 2.755, 0.437], [5.122, 4.261, 3.227], [10.272, 3.662, 13.646], [8.203, 9.267, 13.059], [14.505, 1.839, 8.483], [8.422, 1.9, 5.361], [3.245, 7.802, 1.182], [2.693, 11.202, 12.437], [11.687, 11.231, 1.393], [1.214, 11.178, 1.148], [10.665, 14.635, 3.685], [11.769, 6.454, 11.363], [0.781, 1.302, 12.357], [12.54, 2.801, 5.152], [0.414, 8.185, 13.232], [13.576, 12.314, 12.803], [7.193, 1.077, 9.218]]}}, "structure_relaxed_by_dft": {"cubic_cell_side_angstrom": 14.92, "positions_angstrom": {"Sb": [[4.633, 2.448, 12.577], [1.312, 8.188, 9.203], [3.534, 14.531, 12.654], [9.95, 8.332, 6.872], [11.384, 5.409, 6.292], [3.654, 7.411, 4.969], [0.836, 5.496, 3.046], [4.474, 10.439, 10.447], [6.17, 13.453, 9.873], [14.275, 14.63, 3.375], [14.084, 6.52, 6.469], [7.337, 12.481, 2.069], [9.51, 6.613, 13.802], [3.235, 3.059, 1.712], [8.257, 14.149, 6.851], [6.399, 0.211, 3.008], [7.535, 2.702, 12.652], [11.187, 6.045, 3.502], [11.382, 12.278, 9.206], [7.682, 6.466, 1.185], [13.087, 14.072, 10.68], [10.944, 10.489, 12.882], [3.534, 7.591, 10.936], [6.794, 3.676, 7.096], [12.99, 2.555, 12.522], [7.812, 9.821, 9.995], [9.289, 12.111, 11.111], [4.947, 6.402, 8.714], [3.455, 4.628, 14.121], [2.632, 10.585, 8.179], [13.237, 3.994, 9.858], [14.187, 7.791, 3.873], [8.558, 4.731, 3.397], [8.24, 9.213, 1.862], [1.462, 9.316, 5.076], [0.206, 3.985, 5.457], [12.221, 12.231, 5.9], [12.258, 9.099, 10.577], [5.377, 6.794, 14.289], [11.455, 2.81, 1.575], [4.993, 1.005, 0.668], [2.894, 5.341, 6.886], [3.998, 2.551, 9.755], [1.71, 14.171, 1.686], [3.52, 14.598, 9.722], [14.315, 3.431, 1.678], [13.753, 11.808, 3.496], [9.559, 12.443, 4.806]], "Si": [[0.477, 11.446, 11.376], [13.47, 6.812, 13.727], [2.703, 13.185, 3.907], [10.92, 13.768, 1.427], [4.574, 3.65, 5.66], [9.891, 1.178, 9.835], [2.632, 10.89, 3.272], [1.478, 2.684, 10.345], [4.545, 14.424, 4.682], [4.491, 9.913, 2.236], [14.81, 9.218, 11.182]], "Te": [[12.577, 9.57, 6.817], [10.714, 0.32, 12.082], [5.579, 12.932, 6.411], [4.889, 8.818, 7.211], [5.354, 11.386, 0.362], [7.18, 5.445, 12.099], [10.377, 8.772, 3.67], [11.136, 14.866, 7.993], [9.176, 7.416, 9.482], [8.892, 13.587, 14.87], [1.048, 5.125, 10.779], [3.213, 1.503, 5.636], [7.465, 6.054, 5.64], [8.322, 10.588, 7.163], [6.249, 13.673, 12.673], [0.897, 13.512, 5.655], [0.407, 12.505, 9.142], [6.317, 9.511, 3.922], [10.226, 3.581, 9.464], [11.91, 7.746, 0.488], [12.721, 0.415, 0.514], [14.678, 4.531, 14.01], [7.369, 2.545, 0.542], [5.07, 4.492, 3.286], [10.589, 3.754, 13.981], [8.333, 9.241, 13.104], [14.841, 1.976, 8.5], [8.121, 1.794, 5.446], [3.384, 7.858, 1.292], [2.757, 11.47, 12.516], [11.791, 11.461, 1.476], [1.285, 11.427, 1.143], [10.472, 14.859, 3.635], [12.074, 6.499, 11.625], [0.763, 1.269, 12.346], [12.399, 2.969, 5.214], [0.552, 8.326, 13.452], [13.733, 12.5, 12.983], [7.37, 1.155, 9.5]]}}, "structure_as_vasp_had_left_it": {"cubic_cell_side_angstrom": 14.898, "positions_angstrom": {"Sb": [[4.443, 2.45, 12.536], [1.381, 8.008, 9.194], [3.46, 14.452, 12.621], [9.859, 8.317, 6.78], [11.518, 5.461, 6.127], [3.401, 7.17, 4.716], [1.255, 5.597, 3.284], [4.562, 10.256, 10.615], [6.208, 13.4, 9.89], [14.239, 14.686, 3.354], [14.164, 6.632, 6.431], [7.388, 12.525, 2.016], [9.337, 6.651, 13.76], [3.055, 3.1, 1.74], [8.244, 14.144, 6.756], [6.371, 0.286, 2.971], [7.349, 2.669, 12.577], [11.504, 6.146, 3.272], [11.469, 12.306, 9.144], [7.578, 6.518, 1.179], [13.336, 14.113, 10.523], [11.063, 10.441, 12.856], [3.576, 7.43, 11.004], [6.912, 3.653, 6.95], [12.939, 2.668, 12.643], [7.901, 9.873, 10.034], [9.419, 12.155, 11.114], [5.099, 6.343, 8.797], [3.204, 4.626, 14.075], [2.887, 10.372, 8.248], [13.171, 4.087, 9.938], [14.381, 7.879, 3.797], [8.885, 4.768, 3.131], [8.206, 9.281, 1.926], [1.532, 9.395, 5.171], [0.488, 4.082, 5.695], [12.157, 12.158, 5.865], [12.27, 9.025, 10.505], [5.222, 6.75, 14.184], [10.908, 2.372, 1.408], [4.812, 1.014, 0.674], [3.025, 5.305, 6.918], [3.914, 2.475, 9.691], [1.714, 14.191, 1.679], [3.518, 14.487, 9.664], [13.238, 3.701, 2.513], [13.786, 11.836, 3.488], [9.512, 12.24, 4.781]], "Si": [[0.521, 11.306, 11.313], [13.375, 6.746, 13.795], [2.706, 13.231, 3.914], [10.991, 13.695, 1.352], [4.637, 3.638, 5.599], [9.973, 1.231, 9.706], [2.649, 10.937, 3.321], [1.399, 2.627, 10.319], [4.553, 14.441, 4.686], [4.462, 9.942, 2.252], [14.821, 9.082, 11.145]], "Te": [[12.522, 9.49, 6.769], [10.923, 0.418, 11.94], [5.573, 12.933, 6.411], [5.07, 8.678, 7.265], [5.336, 11.423, 0.379], [7.022, 5.444, 12.045], [10.315, 8.958, 3.743], [11.167, 14.866, 7.845], [9.177, 7.438, 9.495], [8.929, 13.681, 14.801], [1.009, 5.028, 10.967], [3.236, 1.533, 5.665], [7.63, 5.971, 5.39], [8.311, 10.662, 7.191], [6.215, 13.753, 12.681], [0.883, 13.584, 5.65], [0.471, 12.322, 9.056], [6.242, 9.448, 3.946], [10.179, 3.649, 9.356], [11.714, 7.849, 0.421], [12.762, 0.361, 0.41], [14.34, 4.59, 14.659], [7.117, 2.671, 0.472], [5.115, 4.394, 3.202], [10.388, 3.74, 13.911], [8.348, 9.334, 13.166], [14.698, 1.984, 8.483], [8.258, 1.791, 5.305], [3.274, 7.949, 1.24], [2.746, 11.371, 12.559], [11.868, 11.403, 1.413], [1.289, 11.425, 1.185], [10.516, 14.708, 3.601], [12.014, 6.45, 11.658], [0.646, 1.203, 12.318], [12.501, 2.91, 5.324], [0.482, 8.256, 13.47], [13.742, 12.461, 12.846], [7.429, 1.092, 9.392]]}}, "notes_on_the_results": {"why_null": "Values of youngs_modulus_gpa, bulk_modulus_gpa and shear_modulus_gpa that aren't known to be sound are left out."}, "run_times": ["melt and quench on a learned NEP in LAMMPS, and an anneal on PET-MAD-S 1.6, 6 runs (98 to 102 atoms): 1,244 to 1,306 s each on 4 vCPUs (AMD EPYC).", "r²SCAN+rVV10 relaxation in our DFT code, 6 runs (98 to 102 atoms): 62 to 149 s each on 8 vCPUs (AMD EPYC).", "r²SCAN optical spectrum and HSE06 levels in our DFT code, 6 runs (98 to 102 atoms): 122 to 331 s each on 16 vCPUs (AMD EPYC, Intel Xeon)."]}